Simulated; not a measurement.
{"formula": "Ba3Ag3Sn", "space_group": "C2/m", "property": "plasma frequency and Fermi velocity", "method": {"name": "r²SCAN", "program": "The DFT code and BoltzTraP2 26.3.1", "known_error": "In our tests on 28 metals, its plasma frequencies missed the measured ones by 13% in the median and were mostly too high, most of all in the magnets Fe and FeSn, at 1.7 and 2.6 times the measured."}, "notes": ["BoltzTraP2 interpolated the bands from 908 irreducible k-points. The sums over the Fermi surface are at 300 K, without spin–orbit coupling. The plasma frequency is Drude's, unscreened. All electrons are taken to have one mean free path λ, which isn't calculated. Correlations that make electrons heavier are left out."], "values": {"plasma_frequency_eV": 1.93, "rms_fermi_velocity_1e5_m_per_s": 3.26, "resistivity_times_mean_free_path_1e-16_ohm_m2": 46.3, "lowest_plasma_frequency_eV": 1.09, "highest_plasma_frequency_eV": 2.44, "resistivity_times_mean_free_path_along_best_axis_1e-16_ohm_m2": 30.1, "resistivity_times_mean_free_path_along_worst_axis_1e-16_ohm_m2": 130}, "structure": {"cell": {"a": 12.322, "b": 4.875, "c": 17.358, "beta": 107.82}, "sites": [["Ba", "4i", 0.0448, 0, 0.2743], ["Ba", "4i", 0.1726, 0, 0.5755], ["Ba", "4i", 0.3219, 0, 0.9097], ["Ag", "4i", 0.0491, 0, 0.9363], ["Ag", "4i", 0.3422, 0, 0.2756], ["Ag", "4i", 0.4704, 0, 0.5746], ["Sn", "4i", 0.4069, 0, 0.1299]], "relaxed_in": "r²SCAN", "starting_structure": "a calculated one from the Alexandria database"}, "ground_state": {"method": "r²SCAN", "program": "dft", "energy_above_hull_meV_per_atom": 96, "magnetic_order": "none"}, "notes_on_the_results": {"notes": ["The plasma frequency is 2.44 eV along b, 2.00 at 6° from c and 1.09 at 6° from the normal to the bc plane, with a root mean square of 1.93. On their own k-mesh, these sums have 0.47 states per eV and atom at the Fermi level.", "The resistivity times λ is 30.1 × 10⁻¹⁶ Ω m² along b, 41.8 at 4° from c and 130 at 4° from the normal to the bc plane, with a harmonic mean of 46.3."]}, "run_times": {"this_property": ["r²SCAN single point with band energies, 7 runs (14 atoms, 120 k-points): from 41 s (bands at 43 k-points) to 2.8 min (bands at 320 k-points) on 16 vCPUs (Intel Xeon), summing to 10 min.", "BoltzTraP2, band interpolation and Boltzmann transport, 4 runs (14 atoms, 8 bands): from 2 s (314 irreducible k-points) to 4 s (908 irreducible k-points) on 4 vCPUs (AMD EPYC), summing to 12 s.", "Together these used 2.7 vCPU-hours."]}}